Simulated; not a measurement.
{"formula": "Tl3CuZn2F9", "space_group": "C2/m", "property": "relaxed structure and formation energy", "method": {"name": "r²SCAN", "program": "our DFT code", "known_error": "On oxides and halides in our tests, it missed measured formation enthalpies by 0.07 eV per atom and volumes by 1% on average. Its competing phases and elements may have used any of our builds. Put on one zero, their energies agreed within 0.13 meV per atom in nine of ten, but about one magnetic run in fifty ended in another state."}, "notes": ["A learned potential took the relaxation's first steps, and DFT finished it. No distortion of lower symmetry was looked for, except any that an order of spins or orbitals brings, so the crystal may be unstable against one.", "The values with spin–orbit coupling rest on a further run, with no atom moved and the spins started along c. All the others leave it out. In our tests on six compounds, our DFT code and VASP differed by 0.01 eV per atom on average in the coupling's effect on the formation energy.", "The hull is built from a list of measured and predicted phases of these elements, in the same method. Most of those were relaxed by a learned potential and then loosely by DFT, which in a few left the potential's cell as it was.", "In our tests the cohesive energies of 22 transition metals missed by 0.4 eV per atom on average, and a compound carries its elements' errors in proportion.", "Without spin–orbit coupling, which lowers free atoms of Tl, Pb, Bi and Po, the cohesive energy is too high.", "A label such as Tl1 counts that element's sites, in the structure's order.", "The formation energy is relative to hcp Tl, fcc Cu, hcp Zn and F₂ molecules.", "Our list of phases has no other structure of this formula, so none was compared.", "r²SCAN can choose the wrong magnetic order, or give one to a crystal that really has none."], "caution": "Some of these results are doubtful; see the notes after them.", "values": {"formation_energy_eV_per_atom": -2.189, "energy_above_hull_meV_per_atom": 13, "cohesive_energy_eV_per_atom": 3.59, "band_gap_eV": 1.13, "gap_is_direct": false, "least_direct_gap_eV": 1.29, "density_g_per_cm3": 7.69, "volume_Å3_per_atom": 14.08, "magnetic_order": "ferromagnetic", "kind_of_order_is_decided_in_this_method": false, "net_moment_μB_per_formula_unit": 1.0, "formation_energy_with_spin_orbit_eV_per_atom": -2.15, "band_gap_with_spin_orbit_eV": 1.12, "dimensions_of_bonding": 3, "is_polar": false, "nearest_neighbours_Å": {"Cu–F": 1.95, "Zn–F": 1.99, "Tl–F": 2.76}, "neighbours": {"Tl1 and Tl2": "12 F at 2.76 to 3.00 Å [TlF₁₂ cuboctahedron]", "Cu": "6 F (4 at 1.95 and 2 at 2.34 Å) [CuF₆ octahedron, uneven bonds]", "Zn": "6 F at 1.99 to 2.10 Å [ZnF₆ octahedron]", "F1 and F2": "2 Zn at 2.04 to 2.09 Å (180° apart) and 4 Tl at 2.87 to 2.95 Å", "F3": "1 Zn at 1.99 Å, 1 Cu at 2.34 Å (Zn–F–Cu 176°) and 4 Tl (1 at 2.76, 2 at 2.87 and 1 at 2.95 Å)", "F4": "1 Cu at 1.95 Å, 1 Zn at 2.10 Å (Cu–F–Zn 177°) and 4 Tl at 2.91 to 3.00 Å"}, "shortest_distances_of_other_pairs_Å": {"Tl–Cu": 3.52, "Tl–Zn": 3.55, "Tl–Tl": 4.0}, "lowest_mixture_of_other_formulas": [{"formula": "TlZnF3", "space_group": "Pm-3m", "share_of_atoms": 0.667, "formation_energy_eV_per_atom": -2.348, "structure_is_from": "the Materials Project"}, {"formula": "TlCuF3", "space_group": "I4/mcm", "share_of_atoms": 0.333, "formation_energy_eV_per_atom": -1.91, "structure_is_from": "our own calculations"}], "energy_above_that_mixture_meV_per_atom": 13}, "structure": {"cell": {"a": 10.289, "b": 5.736, "c": 7.165, "beta": 92.87}, "sites": [["Tl", "2a", 0, 0, 0], ["Tl", "4i", 0.3285, 0, 0.6642], ["Cu", "2c", 0, 0, 0.5], ["Zn", "4i", 0.3379, 0, 0.1641], ["F", "2b", 0, 0.5, 0], ["F", "4e", 0.25, 0.25, 0], ["F", "4i", 0.1868, 0, 0.326], ["F", "8j", 0.0738, 0.241, 0.6644]], "relaxed_in": "r²SCAN", "before_relaxation": {"source": "a calculated one from the Alexandria database", "space_group": "P-3m1", "cell": {"a": 5.921, "c": 7.258}, "sites": [["Tl", "1a", 0, 0, 0], ["Tl", "2d", "1/3", "2/3", 0.3357], ["Cu", "1b", 0, 0, 0.5], ["Zn", "2d", "1/3", "2/3", 0.8333], ["F", "3e", 0.5, 0, 0], ["F", "6i", 0.1667, 0.8333, 0.6661]]}}, "notes_on_the_results": {"notes": ["The crystal's relaxation began in space group P-3m1 with 15 atoms in the primitive cell, and didn't keep that symmetry.", "Through its 12 F, Tl1 shares faces with 6 Tl, 2 Cu and 6 Zn, and corners with 12 Tl. Through its 12 F, Tl2 shares faces with 6 Tl, 3 Cu and 5 Zn, and corners with 12 Tl. Through its 6 F, Cu shares faces with 8 Tl, and corners with 6 Zn. Through its 6 F, Zn shares faces with 8 Tl, and corners with 3 Cu and 3 Zn (Zn–F–Zn 180°).", "The magnetic order is undecided, since an order that lay near or below parallel spins in rougher runs has no final run on this structure.", "The band gap is indirect, from the zone-boundary point k = (0, 0, 0.5) to a point near k = (0.01, 0.52, −0.49). Both edges of the gap belong to the minority spin. The least direct gap within one spin lies at a point near k = (0.02, 0.43, 0.5). Here k is in the reciprocal axes of the conventional cell.", "Without a U, the gap in r²SCAN of a compound with moments on an open d shell can be several times too narrow."]}, "run_times": {"relaxation_and_ground_state": ["The learned potential PET-MAD, first guess at the structure, which DFT may not use (15 atoms): 8 s on 4 vCPUs (AMD EPYC).", "Our DFT code, r²SCAN single point, 4 runs (15 atoms): from 7 s (144 k-points, light settings) to 21 s (4×4×4 k-mesh, spin-polarised) on 4 vCPUs, summing to 46 s.", "Our DFT code, r²SCAN single point, 8 runs (spin-polarised): from 4 s (15 atoms, 100 k-points, light settings) to 28 s (30 atoms, 72 k-points, light settings) on 16 vCPUs, summing to 2.2 min.", "Our DFT code, r²SCAN relaxation, 6 runs (spin-polarised): from 14 s (15 atoms, 243 k-points, 5 steps) to 69 s (30 atoms, 45 k-points, 11 steps) on 16 vCPUs (Intel Xeon), summing to 3.2 min.", "Our DFT code, r²SCAN single point with band energies, 3 runs (15 atoms, 240 k-points, spin-polarised): from 23 s (bands at 42 k-points) to 42 s (bands at 90 k-points) on 16 vCPUs (Intel Xeon), summing to 95 s.", "Our DFT code, r²SCAN single point with band energies (15 atoms, 36 k-points, bands at 17 k-points, spin-polarised): 12 s on 4 vCPUs (AMD EPYC).", "Our DFT code, r²SCAN+SOC single point with band energies (15 atoms, 36 k-points, bands at 17 k-points): 25 s on 16 vCPUs (Intel Xeon).", "Together these used 2.0 vCPU-hours."]}}